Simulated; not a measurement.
{"formula": "Sc5CoGa2", "space_group": "Pbam", "property": "magnetic moments under pressure", "method": {"name": "r²SCAN, from cells of slightly less and more volume with the shape and atoms relaxed, at 0 K", "program": "dft", "known_error": "In our tests of r²SCAN on three strongly magnetic metals, the net moment's fall with pressure was within 12% of the measured one in two of them, but three times too small in YFe₂, and in 29 crystals whose d ln m/d ln V was 1 or more, another meta-GGA found no magnetic order in half, and typically differed by a factor of two in the rest."}, "notes": ["The remaining notes are on the crystal's structure and ground state.", "r²SCAN puts the magnetic metals Cr, Fe and Co too low in energy beside many of their compounds, so one that has been made can seem unstable, most of all where that element is among its competing phases.", "r²SCAN can give a metal moments that are too large, or that the real one lacks, and can choose the wrong order."], "caution": "The crystal's structure or ground state is in some doubt; see the notes after the results.", "structure": {"cell": {"a": 6.08, "b": 11.428, "c": 4.486}, "sites": [["Sc", "2a", 0, 0, 0], ["Sc", "4g", 0.1218, 0.2814, 0], ["Sc", "4h", 0.1727, 0.5955, 0.5], ["Co", "2c", 0, 0.5, 0], ["Ga", "4h", 0.1302, 0.8498, 0.5]], "relaxed_in": "r²SCAN", "starting_structure": "a calculated one from the Alexandria database"}, "values": {"log_moment_slope_with_log_volume": 1.67, "hydrostatic_bulk_modulus_GPa": 76.6}, "ground_state": {"method": "r²SCAN", "program": "dft", "energy_above_hull_meV_per_atom": 58, "magnetic_order": "antiferromagnetic", "kind_of_order_is_decided_in_this_method": false}, "notes_on_the_results": {"notes": ["With 2% less and more volume (steps of 0.02 in ln V), and the shape and atoms relaxed, in the same magnetic order, the pressure changes by +1.59 and −1.47 GPa, which is a bulk modulus of 76.6 GPa. Each 1% of volume changes a by 0.45%, b by 0.32% and c by 0.23%.", "The integral of the spin density's size, which is 0.39 μB per atom, changes by −3.35% when squeezed and by +3.31% when stretched, so d ln m/d ln V is 1.67.", "The remaining notes are on the crystal's structure and ground state.", "The magnetic order is undecided, since the lowest states are too close to rank with confidence."]}, "run_times": {"this_property": ["r²SCAN relaxation in a fixed cell, 8 runs (16 atoms, 288 k-points, spin-polarised): from 80 s (2 steps) to 4.7 min (4 steps) on 16 vCPUs (Intel Xeon), summing to 22 min."]}}